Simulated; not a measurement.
{"title": "HF breaking the Si–O back bond of (*O)₂Si(OH)₂, on α-quartz SiO₂(0001) with 9.7 geminal silanols per nm²", "sort": "cleavage of a back bond", "process": "chemical etching, by neutral molecules or atoms in a vacuum, with no ions, light or solvent", "equation": "(*O)₂Si(OH)₂ + HF(g) → (*O)SiF(OH)₂ + *OH", "notation": "A star marks an atom that is bound to the rest of the solid, a dot a dangling bond, and (g) one molecule or atom in the gas.", "surface": "α-quartz SiO₂(0001) with 9.7 geminal silanols per nm².", "molecules": ["HF, hydrogen fluoride"], "series": [{"series": "A molecule breaks one of a surface atom's bonds (the proton's relay: none; the surface: α-quartz SiO₂(0001) with 9.7 geminal silanols per nm²; the site: 1; the bond: to *O (a back bond); the atom's end groups: (OH)₂; the atom's bonds to the solid: 2)", "what_changes": "the etchant", "here": "HF"}, {"series": "A molecule breaks one of a surface atom's bonds (the etchant: HF; the surface: α-quartz SiO₂(0001) with 9.7 geminal silanols per nm²; the site: 1; the bond: to *O (a back bond); the atom's end groups: (OH)₂; the atom's bonds to the solid: 2)", "what_changes": "the proton's relay", "here": "none"}, {"series": "A molecule breaks one of a surface atom's bonds (the etchant: HF; the proton's relay: none; the surface: α-quartz SiO₂(0001) with 9.7 geminal silanols per nm²; the site: 1; the bond: to *O (a back bond); the atom's bonds to the solid: 2)", "what_changes": "the atom's end groups", "here": "(OH)₂"}, {"series": "A molecule breaks one of a surface atom's bonds (the etchant: HF; the proton's relay: none; the atom's end groups: (OH)₂; the atom's bonds to the solid: 2; the kind of bond: one to the solid)", "what_changes": "the surface and its site", "here": "α-quartz SiO₂(0001) with 9.7 geminal silanols per nm²; site 1; (*O)₂Si(OH)₂; bond to *O (a back bond)"}, {"series": "A molecule breaks one of a surface atom's bonds (the etchant: HF; the proton's relay: none; the surface: α-quartz SiO₂(0001) with 9.7 geminal silanols per nm²; the site: 1; the atom's end groups at first: (OH)₂; the kind of bond: one to the solid; the earlier steps' gas: H₂O)", "what_changes": "the number of earlier steps on that atom", "here": "0, (*O)₂Si(OH)₂, bond to *O (a back bond)"}], "method": {"slab": "The slab was cut from the bulk crystal, with five planes of Si. Its lowest layers are held at the bulk's places, and their cut bonds are capped with OH. Its top was annealed with the learned potential PET-MAD-S 1.6, and r²SCAN+rVV10 then chose among several forms. For this record DFT relaxed all but the 56 held atoms of the slab's 147 (Si₃₅H₂₈O₈₄), in a periodic cell of 12.88 by 12.88 Å at 120° (1.44 nm²) that is 25 Å high.", "dft": "Plane-wave PAW DFT, with a cutoff of 570 eV (around which the plane waves fade out), the Γ point alone, Gaussian smearing of 0.01 eV and a dipole correction. Each gas is one molecule in a box, at the same cutoff. Structures were converged on r²SCAN+rVV10's own forces, to 0.03 eV/Å unless a doubt says otherwise, by our optimiser, in which a learned potential only chooses the next point. Each energy is then a single point with a search for lower electronic states, magnetic ones included. The values in HSE06-D3(BJ), rev-vdW-DF2, RPBE and ωB97M-V are such single points on r²SCAN+rVV10's structures, and not those methods' own minima or saddles. RPBE has no dispersion term, so can put a state that dispersion binds, as it does a large adsorbed molecule, far too high.", "search": "Paths were searched with the potential PET-MAD (PET-MAD-S 1.6, learned from r²SCAN without spin), with D3(BJ) added. From 2 choices of reacting atoms it relaxed 160 poses with the bonds half made, tried to climb from 10 of them to saddles, and drove the bonds from 16 other starts, and found 17 paths, repeats included. 3 of the lowest paths were then tried in DFT. The record gives one that runs downhill from the gas if there is one, and otherwise the lowest, preferring those without side reactions. Each saddle has a negative curvature in DFT, and was followed down on both sides. A lower path, or another reaction altogether, may exist. Any barrier between the gas and the path's start wasn't searched for in DFT. Beside those counts, a second search from 29 new starts, with another learned potential, offered DFT one further path. The lowest product was also sought by a second search, from new starts.", "clusters": "A value “on a cluster” is the slab's in ωB97M-V, plus the named method's less ωB97M-V's on H7FO4Si2, which is cut from each structure around the reacting atoms, with H on its 4 cut bonds. A gas is its own cluster. Those runs are the DFT code's, all-electron and scalar-relativistic, with the functionals in x2c-TZVPPall with added diffuse functions, and with no counterpoise correction. CCSD(T) is on restricted Hartree–Fock orbitals, with a frozen core and frozen natural orbitals, in x2c-TZVPPall, and MP2 adds the step to x2c-QZVPPall with diffuse functions, without extrapolating. Whatever the cluster leaves out, such as most of a molecule's binding by dispersion, stays the hybrid's. As a test of the cut, the change from r²SCAN+rVV10 to ωB97M-V in the barrier differs by 0.07 eV between cluster and slab, or 5% of that value. The lowest product has a cluster of its own, around its reacting atoms and any other changed bonds, which is cut from the surface before the step too. No test of that cut is given.", "zero_point_terms": "They are harmonic, from the vibrations of 10 atoms at and around the reacting bonds, with all the others held.", "warnings": "The optimiser's points go through the program's interface for dynamics, which can warn of a trajectory's energy whenever the search jumps to an unrelated structure. A real change of electronic state at a given structure shows against its single point, and is then listed as a doubt."}, "known_errors": ["Where 17 saddles from the same search were set against experiments, mostly for small molecules on silicon and metals, r²SCAN+rVV10's energy from the gas was off by 0.38 eV on average (70% of their mean size), and too low in 16. Against seven measured activation energies of eliminations from silanes, halodisilanes and germanes in the gas, r²SCAN+rVV10 with zero-point terms was off by 0.18 eV on average (8%), and missed our mark on the changes between like reactions (0.28 eV off, or about 100% of their mean size). On those molecules ωB97M-V (7%) and CCSD(T) (5%) met our marks. The highest step of one atom's removal didn't predict the measured activation energies of eight whole etches of Si and SiO₂, and missed our mark. Three of those, all by halogens or their atoms, had a stage for which no path to a stable product was found, and the other five were off by 0.8 eV on average (about 80%).", "In a random 44 steps with a whole barrier, a harder search from another seed moved that by a mean 0.04 eV (3%), and lowered no highest saddle by over 0.05 eV, but in two it found only a barrier 0.3 or 0.5 eV (5 or 48%) higher. Of eight with a partial or stray path, it lowered one by 1.05 eV (75% of those barriers' mean). Of 11 with no barrier, it gave a saddle in one. ", "Energies are electronic ones, extrapolated to no smearing, with no zero-point, thermal or entropy terms and no spin–orbit coupling. They hold for this slab and coverage, and the slab's size wasn't varied for this case."], "reacting_bonds": {"mechanism_searched": "The reacting Si atom gains F, and the O atom from which it parts gains H.", "site_and_mechanism": "directly", "bonds_to_form": ["Si85–F148", "O78–H149"], "bonds_to_break": ["F148–H149", "Si85–O78"]}, "outcome": "One saddle was found on the path.", "values": [{"quantity": "barrier", "definition": "The energy of the saddle less that of the adsorbed complex. The path itself starts 0.29 eV above the latter, and no barrier between those two was calculated.", "eV": {"r²SCAN+rVV10": 1.56, "CCSD(T) on a cluster": 1.68, "HSE06-D3(BJ)": 1.71, "rev-vdW-DF2": 1.6, "RPBE": 1.74, "ωB97M-V": 1.59}, "agreement": "The slab's 4 methods with dispersion span 0.15 eV, or 10% of r²SCAN+rVV10's value.", "zero_point_term_to_add_eV": {"r²SCAN+rVV10": -0.04}}, {"quantity": "saddle's energy from the gas", "definition": "The energy of the saddle less that of the reactants apart. It's negative where the saddle lies below the gas's level.", "eV": {"r²SCAN+rVV10": 0.98, "CCSD(T) on a cluster": 1.24, "HSE06-D3(BJ)": 1.16, "rev-vdW-DF2": 1.05, "RPBE": 1.45, "ωB97M-V": 1.13}, "agreement": "The slab's 4 methods with dispersion agree on the sign, and span 0.18 eV, or 18% of r²SCAN+rVV10's value. RPBE, without dispersion, has the same sign as r²SCAN+rVV10.", "zero_point_term_to_add_eV": {"r²SCAN+rVV10": 0.04}}, {"quantity": "reverse barrier", "definition": "The energy of the saddle less that of the path's end.", "eV": {"r²SCAN+rVV10": 1.0, "CCSD(T) on a cluster": 1.14, "HSE06-D3(BJ)": 1.04, "rev-vdW-DF2": 0.94, "RPBE": 1.03, "ωB97M-V": 1.07}, "agreement": "The slab's 4 methods with dispersion span 0.13 eV, or 13% of r²SCAN+rVV10's value.", "zero_point_term_to_add_eV": {"r²SCAN+rVV10": -0.06}}, {"quantity": "adsorption energy", "definition": "The energy of the adsorbed complex less that of the reactants apart. It's negative where the gas binds, before it reacts. Only places near the reacting sites were searched.", "eV": {"r²SCAN+rVV10": -0.58, "CCSD(T) on a cluster": -0.44, "HSE06-D3(BJ)": -0.55, "rev-vdW-DF2": -0.55, "RPBE": -0.29, "ωB97M-V": -0.46}, "agreement": "The slab's 4 methods with dispersion agree on the sign, and span 0.12 eV, or 21% of r²SCAN+rVV10's value. RPBE, without dispersion, has the same sign as r²SCAN+rVV10.", "zero_point_term_to_add_eV": {"r²SCAN+rVV10": 0.09}}, {"quantity": "reaction energy", "definition": "The energy of the path's end less that of the reactants apart. It's negative where the step releases energy. The product is the minimum in which this path ends, and may not be the lowest.", "eV": {"r²SCAN+rVV10": -0.02, "CCSD(T) on a cluster": 0.1, "HSE06-D3(BJ)": 0.12, "rev-vdW-DF2": 0.11, "RPBE": 0.43, "ωB97M-V": 0.07}, "agreement": "The slab's 4 methods with dispersion lie on both sides of zero, and span 0.14 eV.", "zero_point_term_to_add_eV": {"r²SCAN+rVV10": 0.11}}, {"quantity": "reaction energy to the lowest product found", "definition": "The same equation's energy, to the lowest product of a separate search over sites and conformers, which a learned potential proposed and DFT relaxed. No path to that product was calculated. This case's series take this value. Its route or site: directly. In it O77 is bonded to H149 and Si70; Si85 is bonded to F148, O78, O120 and O140; F148 is bonded to Si85; H149 is bonded to O77.", "eV": {"r²SCAN+rVV10": -0.29, "CCSD(T) on a cluster": -0.17, "HSE06-D3(BJ)": -0.12, "rev-vdW-DF2": -0.15, "RPBE": 0.07, "ωB97M-V": -0.21}, "agreement": "The slab's 4 methods with dispersion agree on the sign, and span 0.17 eV, or 59% of r²SCAN+rVV10's value. RPBE, without dispersion, has the opposite sign to r²SCAN+rVV10."}], "rate_constants": {"about": "log₁₀ of rates in s⁻¹ over one saddle at one site, by harmonic transition-state theory. Each takes its method's energies, and r²SCAN+rVV10's quantum vibrations of the atoms that the zero-point terms cover, with those under 50 cm⁻¹ raised to that. The spread is that of the methods with dispersion. It isn't the whole error, since tunnelling, other paths, anharmonic motion and the other atoms' entropy are left out. None is given where a barrier is too low for the theory, or from a molecule that the method binds by under 3kT. They haven't been checked against measurements, and aren't rates of growth or etching.", "tables": [{"of": "From the gas over the saddle. It's for a free site and an ideal gas at 1 Torr, and holds while adsorbed molecules mostly desorb again. None is given where they would mostly fill the site.", "rates": [{"celsius": 25, "log10_per_second": {"r²SCAN+rVV10": -14.4, "CCSD(T) on a cluster": -18.8, "HSE06-D3(BJ)": -17.5, "rev-vdW-DF2": -15.6, "RPBE": -22.4, "ωB97M-V": -17.0}, "spread_in_decades": 4.4}, {"celsius": 250, "log10_per_second": {"r²SCAN+rVV10": -7.2, "CCSD(T) on a cluster": -9.7, "HSE06-D3(BJ)": -9.0, "rev-vdW-DF2": -7.9, "RPBE": -11.8, "ωB97M-V": -8.7}, "spread_in_decades": 2.5}, {"celsius": 600, "log10_per_second": {"r²SCAN+rVV10": -3.3, "CCSD(T) on a cluster": -4.8, "HSE06-D3(BJ)": -4.4, "rev-vdW-DF2": -3.7, "RPBE": -6.1, "ωB97M-V": -4.2}, "spread_in_decades": 1.5}]}, {"of": "From the adsorbed complex over the saddle. The molecule can desorb instead, so this doesn't rank gases by how readily they react.", "rates": [{"celsius": 25, "log10_per_second": {"r²SCAN+rVV10": -13.2, "CCSD(T) on a cluster": -15.3, "HSE06-D3(BJ)": -15.8, "rev-vdW-DF2": -13.8, "RPBE": -16.3, "ωB97M-V": -13.7}, "spread_in_decades": 2.6}, {"celsius": 250, "log10_per_second": {"r²SCAN+rVV10": -2.1, "CCSD(T) on a cluster": -3.3, "HSE06-D3(BJ)": -3.6, "rev-vdW-DF2": -2.5, "RPBE": -3.9, "ωB97M-V": -2.4}, "spread_in_decades": 1.5}, {"celsius": 600, "log10_per_second": {"r²SCAN+rVV10": 3.8, "CCSD(T) on a cluster": 3.1, "HSE06-D3(BJ)": 2.9, "rev-vdW-DF2": 3.6, "RPBE": null, "ωB97M-V": 3.6}, "spread_in_decades": 0.9}]}, {"of": "Backwards from the path's end over the saddle.", "rates": [{"celsius": 25, "log10_per_second": {"r²SCAN+rVV10": -3.4, "CCSD(T) on a cluster": -5.8, "HSE06-D3(BJ)": -4.1, "rev-vdW-DF2": -2.4, "RPBE": -3.9, "ωB97M-V": -4.5}, "spread_in_decades": 3.4}, {"celsius": 250, "log10_per_second": {"r²SCAN+rVV10": 3.4, "CCSD(T) on a cluster": 2.1, "HSE06-D3(BJ)": 3.0, "rev-vdW-DF2": 4.0, "RPBE": 3.2, "ωB97M-V": 2.8}, "spread_in_decades": 1.9}, {"celsius": 600, "log10_per_second": {"r²SCAN+rVV10": 7.0, "CCSD(T) on a cluster": 6.2, "HSE06-D3(BJ)": 6.8, "rev-vdW-DF2": 7.4, "RPBE": 6.9, "ωB97M-V": 6.7}, "spread_in_decades": 1.2}]}]}, "states": {"about": "All of these are r²SCAN+rVV10's, unless a key names another method. An atom's number is its place in the cell, and a bonded neighbour is any atom within about 1.3 times the sum of the covalent radii, which at a saddle can be a mere contact. Energies count from the surface before the step, with any arriving gas far away. An imaginary wavenumber is from DFT's curvature along a direction that the optimiser's model gave, so its size is a lower limit. Stiff vibrations are the harmonic ones above 1300 cm⁻¹, of the atoms around the reacting bonds alone. A slab's gap and edges are those of the whole thin slab at its k-points, surface states and underside included, so they aren't the material's own. Where a molecule has no bound empty level, its LUMO is a state of its box. The dipole is the whole cell's, and is positive where its positive end is on top.", "in_order": [{"state": "the surface before the step", "is": "a minimum", "lengths_Å": {"Si85–O78": 1.62}, "stiff_vibrations_per_cm": [3460, 3601], "bonded_neighbours_Å": {"O78": "Si66 1.62, Si85 1.62", "Si85": "O140 1.62, O78 1.62, O77 1.62, O120 1.64"}, "bader_charges_e": {"O78": -1.68, "Si85": 3.35}, "gap_eV": {"r²SCAN+rVV10": 6.47, "HSE06-D3(BJ)": 7.65}, "band_edges_from_the_vacuum_eV": {"r²SCAN+rVV10": {"highest_filled": -8.38, "lowest_empty": -1.91}, "HSE06-D3(BJ)": {"highest_filled": -9.3, "lowest_empty": -1.64}}, "dipole_e_Å": -0.06, "angles_deg": {"Si85–O78–Si66": 138}}, {"state": "the arriving gas", "is": "a molecule of HF", "lengths_Å": {"F148–H149": 0.92}, "stiff_vibrations_per_cm": [4095], "bonded_neighbours_Å": {"F148": "H149 0.92", "H149": "F148 0.92"}, "bader_charges_e": {"F148": -0.72, "H149": 0.72}, "homo_lumo_gap_eV": {"r²SCAN+rVV10": 9.73, "HSE06-D3(BJ)": 10.74}}, {"state": "the adsorbed complex", "is": "a minimum off the path, the lowest that was found with the gas whole, which may lie at another site", "energy_eV": -0.58, "lengths_Å": {"F148–H149": 0.97, "H149–O134": 1.5, "F148–H130": 1.61}, "stiff_vibrations_per_cm": [3005, 3444, 3524], "bonded_neighbours_Å": {"H130": "O123 0.98", "O134": "H141 0.99, Si86 1.63", "F148": "H149 0.97", "H149": "F148 0.97"}, "bader_charges_e": {"H130": 0.67, "O134": -1.5, "F148": -0.77, "H149": 0.74, "sum over the atoms from the gas": -0.03}, "gap_eV": {"r²SCAN+rVV10": 6.46, "HSE06-D3(BJ)": 7.64}, "dipole_e_Å": -0.22}, {"state": "the path's start", "is": "a minimum", "energy_eV": -0.29, "lengths_Å": {"Si85–F148": 3.32, "O78–H149": 1.64, "F148–H149": 0.95, "Si85–O78": 1.64}}, {"state": "the saddle", "is": "a saddle", "energy_eV": 0.98, "lengths_Å": {"Si85–F148": 1.89, "O78–H149": 1.06, "F148–H149": 1.33, "Si85–O78": 1.79}, "angles_deg": {"H149–F148–Si85": 74, "O78–Si85–F148": 72, "F148–H149–O78": 129, "Si85–O78–H149": 84}, "imaginary_wavenumber_per_cm": 310, "stiff_vibrations_per_cm": [2389, 3567, 3600], "bonded_neighbours_Å": {"O78": "H149 1.06, Si66 1.66, Si85 1.79", "Si85": "O140 1.61, O120 1.64, O77 1.69, O78 1.79, F148 1.89", "F148": "Si85 1.89", "H149": "O78 1.06"}, "bader_charges_e": {"O78": -1.57, "Si85": 3.34, "F148": -0.81, "H149": 0.67, "sum over the atoms from the gas": -0.14}, "gap_eV": {"r²SCAN+rVV10": 6.09, "HSE06-D3(BJ)": 7.28}, "dipole_e_Å": -0.28}, {"state": "the path's end", "is": "a minimum", "energy_eV": -0.02, "lengths_Å": {"Si85–F148": 1.6, "O78–H149": 0.97, "F148–H149": 3.19, "Si85–O78": 2.82}, "stiff_vibrations_per_cm": [3446, 3578, 3745], "bonded_neighbours_Å": {"O78": "H149 0.97, Si66 1.62", "Si85": "F148 1.60, O120 1.60, O140 1.62, O77 1.65", "F148": "Si85 1.60", "H149": "O78 0.97"}, "bader_charges_e": {"O78": -1.45, "Si85": 3.35, "F148": -0.87, "H149": 0.62, "sum over the atoms from the gas": -0.25}, "gap_eV": {"r²SCAN+rVV10": 6.29, "HSE06-D3(BJ)": 7.5}, "dipole_e_Å": -0.24}]}, "structures": {"about": "Positions in Å of the reacting groups and the atoms that hold them, with the vacuum along +z. The minima and saddles are r²SCAN+rVV10's. The slab is periodic in its plane, so two bonded atoms may be printed a cell apart.", "the path's start": "Si66 4.18 1.04 12.55; O77 1.58 -1.07 12.92; O78 3.65 0.22 13.87; Si85 2.41 -0.77 14.28; O120 1.45 0.05 15.30; O140 3.20 -2.01 14.93; F148 4.40 1.08 16.18; H149 4.06 0.83 15.32", "the saddle": "Si66 4.17 1.03 12.38; O77 1.58 -1.04 13.17; O78 3.77 0.02 13.65; Si85 2.44 -0.71 14.59; O120 1.32 0.22 15.35; O140 2.99 -2.12 15.14; F148 3.65 0.08 15.81; H149 4.18 0.26 14.60", "the path's end": "Si66 4.18 0.90 12.38; O77 1.34 -1.07 13.37; O78 4.06 -0.33 13.43; Si85 1.82 -1.12 14.95; O120 0.65 -1.51 15.97; O140 3.09 -2.10 15.19; F148 2.28 0.36 15.31; H149 3.88 -1.19 13.03"}, "run_times": ["search for the lowest product with the learned potential PET-MAD and D3(BJ) (149 atoms): 820 s on 16 vCPUs (AMD EPYC).", "search for the step's paths with the learned potential PET-MAD and D3(BJ) (149 atoms): 2,957 s on 16 vCPUs (AMD EPYC).", "starts for a second search with the learned potential PET-MAD and D3(BJ) (149 atoms): 696 s on 8 vCPUs (AMD EPYC).", "searches for saddles and their ends with a learned potential, and not DFT (149 atoms): 61 s on one shared H100.", "single points on a second search's paths with the learned potential PET-MAD and D3(BJ) (149 atoms): 61 s on 4 vCPUs (Intel Xeon).", "r²SCAN+rVV10 relaxation, with the learned potential PET-MAD choosing the steps, 8 runs (147 to 149 atoms): 54 to 86 s each on 16 vCPUs (AMD EPYC, Intel Xeon).", "r²SCAN+rVV10 single point, with a search for lower electronic states, 11 runs (147 to 149 atoms): 62 to 120 s each on 16 vCPUs (AMD EPYC).", "r²SCAN+rVV10 relaxation of a molecule in the DFT code, with the learned potential PET-MAD choosing the steps (2 atoms): 11 s on 8 vCPUs (AMD EPYC).", "r²SCAN+rVV10 single point of a molecule in the DFT code, with a search for lower electronic states (2 atoms): 17 s on 8 vCPUs (AMD EPYC).", "r²SCAN+rVV10 search for saddles and their ends in the DFT code, with the learned potential PET-MAD choosing the steps (149 atoms): 870 s on 16 vCPUs (AMD EPYC).", "first guesses at the step's saddles with the learned potential PET-MAD and D3(BJ) (149 atoms): 344 s on 16 vCPUs (Intel Xeon).", "relaxations with a learned potential, and not DFT (149 atoms): 46 s on one shared H100.", "checks of the proposed structures with the learned potential PET-MAD and D3(BJ) (149 atoms): 18 s on 8 vCPUs (Intel Xeon).", "rev-vdW-DF2 single point, with a search for lower electronic states, 2 runs (147 to 149 atoms): 62 to 91 s each on 16 vCPUs (AMD EPYC).", "RPBE single point, with a search for lower electronic states, 2 runs (147 to 149 atoms): 42 to 46 s each on 16 vCPUs (AMD EPYC).", "HSE06-D3(BJ) single point, with a search for lower electronic states, 2 runs (147 to 149 atoms): 12 to 13 s each on one H200.", "ωB97M-V single point, with a search for lower electronic states, 2 runs (147 to 149 atoms): 23 to 24 s each on one H200.", "rev-vdW-DF2 single point of a molecule in the DFT code, with a search for lower electronic states (2 atoms): 9 s on 8 vCPUs (AMD EPYC).", "RPBE single point of a molecule in the DFT code, with a search for lower electronic states (2 atoms): 6 s on 8 vCPUs (AMD EPYC).", "HSE06-D3(BJ) single point of a molecule in the DFT code, with a search for lower electronic states (2 atoms): 12 s on 8 vCPUs (AMD EPYC).", "ωB97M-V single point of a molecule in the DFT code, with a search for lower electronic states (2 atoms): 30 s on 8 vCPUs (AMD EPYC).", "rev-vdW-DF2 single points on 3 structures in the DFT code, with a search for lower electronic states (149 atoms): 152 s on 16 vCPUs (AMD EPYC).", "RPBE single points on 3 structures in the DFT code, with a search for lower electronic states (149 atoms): 135 s on 16 vCPUs (AMD EPYC).", "HSE06-D3(BJ) single points on 3 structures in the DFT code, with a search for lower electronic states (149 atoms): 36 s on one H200.", "ωB97M-V single points on 3 structures in the DFT code, with a search for lower electronic states (149 atoms): 76 s on one H200.", "r²SCAN+rVV10 force constants by finite differences in the DFT code, 4 runs (147 to 149 atoms): 539 to 710 s each on 16 vCPUs (AMD EPYC).", "r²SCAN+rVV10 force constants by finite differences in the DFT code (2 atoms): 25 s on 8 vCPUs (AMD EPYC).", "single points of a molecule or a capped cluster in HSE06-D3(BJ), ωB97M-V, r²SCAN+rVV10, in a triple-zeta basis, in the DFT code, 7 runs (2 to 14 atoms): 3 to 17 s each on 8 vCPUs (AMD EPYC, AMD EPYC 9755).", "CCSD(T) of a molecule or a capped cluster in a triple-zeta basis, with MP2 in a quadruple-zeta one, in the DFT code, 6 runs (12 to 14 atoms): 25 to 42 s each on 16 vCPUs (AMD EPYC, AMD EPYC 9755).", "CCSD(T) of a molecule or a capped cluster in a triple-zeta basis, with MP2 in a quadruple-zeta one, in the DFT code (2 atoms): 4 s on 8 vCPUs (AMD EPYC)."]}